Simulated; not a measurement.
{"formula": "RbNi(CN)2Cl", "space_group": "I4/mmm", "property": "band gap and magnetic moments under pressure", "method": {"name": "r²SCAN, from cells of slightly less and more volume with the shape and atoms relaxed, at 0 K", "program": "dft", "known_error": "In our tests of r²SCAN on nine mostly stiff crystals without moments, the gap's dE/d ln V was on average 1.0 eV from the measured one and its dE/dP 7 meV per GPa, though a soft crystal's error per GPa can be many times that, and those tests say nothing of a magnet's slopes."}, "notes": ["The remaining notes are on the crystal's structure and ground state.", "r²SCAN can choose the wrong magnetic order, or give one to a crystal that really has none."], "caution": "Some of these results are doubtful; see the notes after them.", "structure": {"cell": {"a": 7.054, "c": 10.958}, "sites": [["Rb", "4d", 0, 0.5, 0.25], ["Ni", "2a", 0, 0, 0], ["Ni", "2b", 0, 0, 0.5], ["C", "8h", 0.1827, 0.1827, 0], ["N", "8h", 0.2991, 0.2991, 0], ["Cl", "4e", 0, 0, 0.2745]], "relaxed_in": "r²SCAN", "starting_structure": "a calculated one from the Materials Project"}, "values": {"gap_slope_with_pressure_meV_per_GPa": -120, "gap_slope_with_log_volume_eV": 3.27, "least_direct_gap_slope_with_log_volume_eV": 2.57, "log_moment_slope_with_log_volume": 0.04, "hydrostatic_bulk_modulus_GPa": 27.3}, "ground_state": {"method": "r²SCAN", "program": "dft", "energy_above_hull_meV_per_atom": 178, "band_gap_eV": 2.07, "magnetic_order": "antiferromagnetic"}, "notes_on_the_results": {"notes": ["With 2% less and more volume (steps of 0.02 in ln V), and the shape and atoms relaxed, in the same magnetic order, the pressure changes by +0.59 and −0.50 GPa, which is a bulk modulus of 27.3 GPa. Each 1% of volume changes a by 0.12% and c by 0.77%.", "The r²SCAN gap changes by −65 meV when squeezed and by +65 meV when stretched, so dE/d ln V is 3.27 eV and dE/dP is −119.6 meV per GPa.", "The least direct gap changes by −51 meV when squeezed and by +52 meV when stretched, so its dE/d ln V is 2.57 eV and its dE/dP is −94.1 meV per GPa.", "The integral of the spin density's size, which is 0.16 μB per atom, changes by −0.10% when squeezed and by +0.07% when stretched, so d ln m/d ln V is 0.04.", "Its elastic constants didn't settle whether the structure is mechanically stable, and these results are for it with its symmetry kept.", "The remaining notes are on the crystal's structure and ground state.", "Without a U, the gap in r²SCAN of a compound with moments on an open d shell can be several times too narrow."]}, "run_times": {"this_property": ["r²SCAN relaxation in a fixed cell, 9 runs (28 atoms, 81 k-points, spin-polarised): from 42 s (2 steps) to 97 s (4 steps) on 16 vCPUs (AMD EPYC), summing to 9.4 min.", "r²SCAN single point with band energies, 3 runs (28 atoms, 81 k-points, bands at 16 k-points, spin-polarised): 30 to 32 s each on 16 vCPUs (AMD EPYC), summing to 93 s.", "Together these used 2.9 vCPU-hours."]}}